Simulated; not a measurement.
{"material": "amorphous SiO₂/largely crystalline HfO₂ with an oxide layer of 75% Sn and 25% Na", "family": "dipole layers between amorphous silica and largely crystalline hafnia", "design": {"dopant": "Na", "codopant": "Sn", "share": 75}, "added_cations_1e14_per_cm2": {"Na": 1.81, "Sn": 5.44}, "method": "Learned potentials made this structure. NEP89 quenched the two films, and PET-MAD relaxed them, and then, with every mass set to 25 u, melted the middle of the stack at 5000 K, held it at 3200 K for 4.5 ps, cooled it to 1400 K in 9 ps and then to 100 K, and relaxed it. r²SCAN at 500 eV (PAW, Γ point, dipole correction) then relaxed it for up to 12 steps, towards 0.12 eV/Å. Atoms tagged 0 stayed where the potentials put them, and those tagged 2 moved as one body. The undoped stacks' and crystalline oxides' values were calculated beforehand in the DFT code, with the same PAW files. A threshold shift is the vacuum step of a blank, which is the same stack with a layer of HfO₂, less this stack's.", "check_against_measurements": "This method missed its check: for six elements, differences between mean shifts were 0.32 V off, where 0.25 was allowed and predicting no change gives 0.44. That supports a large change's direction, and not its size. The other quantities are unchecked. No measured shift was compared for Na. No measured shift was compared for Sn.", "limits": "There is no silicon channel, gate metal or fixed charge, and the layer was put at the interface by hand. The potentials have no explicit long-range electrostatics. PET-MAD's energies favour large dipoles more than r²SCAN's do, so it probably exaggerates differences between layers. The slab's free faces can set its gap. The melt's height is fixed by an assumed volume for each oxide, which the added thickness mostly repeats.", "note": "This is one small glass. Its step scatters from glass to glass by 0.6 to 1.2 V, depending on the layer, so only the mean of many is a prediction. A state's shares are as the DFT code divides it among the atoms, and another division would give other shares.", "zero_of_the_shifts": "The blank only adds HfO₂ to HfO₂, which should shift nothing, yet its vacuum step lies 0.26 ± 0.05 V from that of the stack with no layer, for an unknown cause. So the zero of these shifts is unsure by about that much, and those from the blank were mostly more negative than the measured ones.", "threshold_shift_of_all_cells_V": {"mean": -0.454, "standard_error": 0.077, "cells": 123, "mean_from_the_stack_with_no_layer": -0.196}, "r2SCAN": {"vacuum_step_hafnia_less_silica_eV": -1.941, "slab_gap_eV": 2.51, "highest_filled_state_shares": {"O": 0.96, "Si": 0.01, "Hf": 0.02, "Sn": 0.01, "Na": 0.0}, "lowest_empty_state_shares": {"O": 0.53, "Si": 0.0, "Hf": 0.1, "Sn": 0.36, "Na": 0.0}, "threshold_shift_V": 0.526, "largest_force_left_eV_per_angstrom": 0.112, "dopants": {"Na": {"effective_coordination_number": 4.84, "oxygen_bond_angstrom": 2.482, "share_of_its_oxygens_on_Si": 0.67, "share_of_its_oxygens_on_Hf": 0.33}, "Sn": {"effective_coordination_number": 4.98, "oxygen_bond_angstrom": 2.031, "share_of_its_oxygens_on_Si": 0.22, "share_of_its_oxygens_on_Hf": 0.74}}, "Si_O_Si_bridges": 43, "oxygens_on_one_Si": 10, "O_O_bonds": 0}, "structure_from_the_learned_potentials": {"cell_angstrom": [10.5, 10.5, 29.0], "elements": "O O O O O Si Si O Si Si Si O Si Si O O O Si O Si Si O O Si Si Si O O O O O Si O O O O O O O O Si O O O Si O O O O O O O O Si O O O Si Si O Si Si Si O Si O Si O O O O O Hf O O O Hf O Hf O O O O O O O Hf O O O Hf Hf O O O O Hf O O O O O O Hf Hf O Hf O Hf O O Hf O O Hf Hf O O Hf O Hf O Hf O Hf O Hf O O Hf O Hf O O Hf O O O O O O O Hf Hf Sn Sn O O O O O O Sn Na O O Sn O Sn O Na Sn O O O", "tags": "101011000000111100101101001100010011001110100001010111001011010010110110211222221212112212212221212111111112222111222112211211122212121221211211111111111111111111111", "positions_angstrom": [[9.668, 7.617, 10.32], [6.463, 9.793, 5.215], [9.197, 6.203, 12.433], [7.145, 3.904, 5.596], [6.924, 5.933, 13.844], [9.23, 0.916, 8.931], [5.062, 9.721, 6.053], [4.737, 3.018, 6.139], [2.286, 0.317, 6.133], [1.471, 7.931, 7.402], [6.609, 5.971, 8.488], [3.157, 4.156, 7.869], [2.962, 6.413, 11.243], [10.109, 6.263, 11.093], [1.267, 8.226, 8.979], [3.368, 6.066, 12.775], [5.326, 6.929, 8.114], [5.747, 4.28, 6.331], [1.01, 9.389, 11.284], [3.699, 2.698, 7.329], [0.184, 8.841, 10.025], [2.343, 3.664, 13.005], [3.79, 0.089, 5.497], [3.292, 4.769, 13.74], [8.681, 3.822, 6.164], [6.807, 9.943, 8.483], [9.765, 10.089, 9.636], [2.071, 0.889, 12.623], [4.597, 8.189, 5.944], [6.177, 4.528, 7.882], [0.676, 4.201, 8.508], [3.7, 1.763, 9.991], [8.748, 3.639, 7.784], [8.982, 10.395, 5.276], [1.222, 6.512, 11.466], [6.689, 6.233, 10.068], [1.889, 9.407, 6.845], [8.011, 6.479, 7.768], [9.633, 2.287, 9.728], [7.596, 0.79, 8.928], [2.187, 4.148, 9.149], [4.516, 2.015, 8.548], [2.852, 5.216, 15.229], [9.978, 0.842, 7.492], [9.97, 1.032, 5.876], [5.452, 10.163, 7.592], [8.366, 7.775, 5.453], [2.36, 2.727, 9.904], [2.732, 6.909, 7.15], [3.078, 0.249, 10.193], [0.962, 0.732, 5.269], [1.208, 4.799, 18.325], [4.523, 2.12, 11.331], [2.385, 10.181, 11.571], [9.45, 2.54, 5.517], [2.49, 1.681, 7.006], [6.903, 7.792, 12.047], [7.912, 9.303, 5.794], [5.992, 7.62, 10.68], [6.377, 8.947, 9.743], [9.066, 6.73, 6.508], [7.87, 6.958, 13.089], [4.341, 6.862, 6.804], [4.889, 5.607, 5.899], [9.022, 7.843, 15.793], [9.337, 5.275, 5.826], [9.734, 3.789, 9.091], [4.351, 7.269, 10.791], [0.046, 7.358, 6.838], [2.82, 5.31, 10.069], [9.602, 4.922, 10.266], [7.828, 9.237, 7.428], [9.554, 9.399, 22.245], [1.646, 2.132, 19.809], [0.441, 4.005, 15.245], [0.166, 0.649, 21.965], [6.885, 7.648, 23.336], [5.734, 2.399, 23.775], [4.294, 2.397, 22.255], [2.926, 9.39, 23.717], [1.711, 10.381, 18.402], [0.482, 5.899, 23.781], [3.116, 10.206, 16.069], [5.734, 5.902, 23.775], [5.66, 2.966, 16.507], [6.718, 9.518, 20.01], [6.886, 4.149, 23.341], [2.924, 5.893, 23.729], [3.831, 9.382, 20.121], [0.167, 4.147, 21.968], [9.551, 2.399, 22.248], [3.328, 7.588, 19.314], [2.888, 0.647, 21.77], [5.414, 4.147, 21.959], [2.925, 2.389, 23.734], [9.384, 2.308, 20.103], [9.552, 5.899, 22.244], [4.127, 2.615, 20.147], [0.482, 2.396, 23.785], [8.607, 7.415, 18.645], [9.187, 1.38, 15.156], [8.771, 0.836, 17.883], [9.638, 10.055, 19.96], [6.244, 4.54, 15.083], [2.463, 4.033, 19.69], [6.9, 2.292, 19.353], [1.725, 8.883, 16.808], [5.415, 7.645, 21.95], [4.297, 5.895, 22.254], [2.892, 7.635, 21.769], [8.173, 2.402, 23.713], [10.201, 6.209, 18.303], [4.484, 1.162, 18.133], [5.427, 7.471, 18.813], [1.634, 7.644, 23.354], [1.632, 4.144, 23.361], [8.142, 4.149, 21.756], [5.803, 5.81, 16.501], [5.566, 7.695, 16.648], [8.142, 0.653, 21.756], [6.882, 0.649, 23.338], [3.611, 5.763, 20.066], [3.2, 0.73, 19.564], [8.173, 9.399, 23.706], [5.355, 3.273, 18.473], [9.054, 4.315, 17.831], [8.289, 10.5, 16.176], [2.889, 4.136, 21.777], [0.483, 9.396, 23.782], [4.299, 9.395, 22.247], [1.308, 7.559, 18.484], [1.634, 0.645, 23.356], [3.088, 2.36, 15.343], [0.17, 7.649, 21.96], [8.207, 4.008, 19.61], [5.734, 9.399, 23.768], [8.174, 5.903, 23.708], [1.854, 8.262, 14.937], [8.144, 7.647, 21.753], [3.534, 7.962, 17.344], [9.49, 5.569, 20.154], [5.412, 0.649, 21.953], [7.845, 0.542, 19.736], [4.629, 1.164, 16.112], [7.114, 7.623, 19.812], [3.504, 9.247, 14.268], [0.548, 2.274, 17.252], [6.355, 0.163, 16.232], [4.976, 8.149, 14.873], [4.59, 0.603, 14.05], [9.966, 9.144, 16.233], [8.707, 7.897, 14.183], [2.044, 3.717, 16.408], [0.416, 2.286, 13.479], [6.446, 4.812, 19.22], [7.983, 3.795, 15.158], [9.461, 3.117, 16.207], [7.569, 8.333, 16.393], [3.626, 2.104, 13.137], [4.737, 3.928, 13.773], [0.739, 6.273, 14.326], [0.142, 1.104, 18.894], [3.427, 3.769, 17.922], [9.834, 6.562, 16.3], [3.331, 9.107, 12.326]]}, "structure_after_r2SCAN": {"cell_angstrom": [10.5, 10.5, 29.0], "elements": "O O O O O Si Si O Si Si Si O Si Si O O O Si O Si Si O O Si Si Si O O O O O Si O O O O O O O O Si O O O Si O O O O O O O O Si O O O Si Si O Si Si Si O Si O Si O O O O O Hf O O O Hf O Hf O O O O O O O Hf O O O Hf Hf O O O O Hf O O O O O O Hf Hf O Hf O Hf O O Hf O O Hf Hf O O Hf O Hf O Hf O Hf O Hf O O Hf O Hf O O Hf O O O O O O O Hf Hf Sn Sn O O O O O O Sn Na O O Sn O Sn O Na Sn O O O", "tags": "101011000000111100101101001100010011001110100001010111001011010010110110211222221212112212212221212111111112222111222112211211122212121221211211111111111111111111111", "positions_angstrom": [[9.659, 7.622, 10.296], [6.463, 9.793, 5.215], [9.189, 6.226, 12.405], [7.145, 3.904, 5.596], [6.927, 5.926, 13.792], [9.224, 0.919, 8.925], [5.062, 9.721, 6.053], [4.737, 3.018, 6.139], [2.286, 0.317, 6.133], [1.471, 7.931, 7.402], [6.609, 5.971, 8.488], [3.157, 4.156, 7.869], [2.954, 6.419, 11.215], [10.101, 6.272, 11.065], [1.266, 8.233, 8.978], [3.358, 6.076, 12.747], [5.326, 6.929, 8.114], [5.747, 4.28, 6.331], [0.992, 9.393, 11.279], [3.699, 2.698, 7.329], [0.175, 8.846, 10.012], [2.324, 3.678, 12.964], [3.79, 0.089, 5.497], [3.279, 4.774, 13.698], [8.681, 3.822, 6.164], [6.807, 9.943, 8.483], [9.753, 10.09, 9.63], [2.046, 0.899, 12.594], [4.597, 8.189, 5.944], [6.177, 4.528, 7.882], [0.676, 4.201, 8.508], [3.687, 1.767, 9.974], [8.748, 3.639, 7.784], [8.982, 10.395, 5.276], [1.216, 6.52, 11.438], [6.68, 6.242, 10.067], [1.889, 9.407, 6.845], [8.011, 6.479, 7.768], [9.636, 2.286, 9.725], [7.591, 0.798, 8.922], [2.184, 4.147, 9.139], [4.516, 2.015, 8.548], [2.841, 5.218, 15.188], [9.978, 0.842, 7.492], [9.97, 1.032, 5.876], [5.452, 10.163, 7.592], [8.366, 7.775, 5.453], [2.348, 2.729, 9.895], [2.732, 6.909, 7.15], [3.052, 0.26, 10.166], [0.962, 0.732, 5.269], [1.19, 4.82, 18.261], [4.505, 2.134, 11.312], [2.365, 10.193, 11.542], [9.45, 2.54, 5.517], [2.49, 1.681, 7.006], [6.877, 7.818, 12.027], [7.912, 9.303, 5.794], [5.972, 7.629, 10.659], [6.37, 8.956, 9.737], [9.066, 6.73, 6.508], [7.852, 6.975, 13.043], [4.341, 6.862, 6.804], [4.889, 5.607, 5.899], [8.991, 7.86, 15.742], [9.337, 5.275, 5.826], [9.733, 3.786, 9.086], [4.33, 7.288, 10.762], [0.046, 7.358, 6.838], [2.817, 5.31, 10.055], [9.596, 4.925, 10.256], [7.828, 9.237, 7.428], [9.492, 9.409, 22.178], [1.61, 2.141, 19.745], [0.425, 4.014, 15.181], [0.105, 0.659, 21.898], [6.824, 7.658, 23.269], [5.672, 2.409, 23.708], [4.233, 2.407, 22.189], [2.864, 9.4, 23.651], [1.682, 10.402, 18.333], [0.42, 5.909, 23.714], [3.107, 10.218, 16.016], [5.673, 5.912, 23.708], [5.62, 2.989, 16.45], [6.694, 9.533, 19.898], [6.824, 4.16, 23.274], [2.863, 5.904, 23.662], [3.787, 9.395, 20.056], [0.106, 4.157, 21.902], [9.489, 2.409, 22.181], [3.306, 7.6, 19.244], [2.827, 0.657, 21.703], [5.352, 4.157, 21.892], [2.864, 2.399, 23.667], [9.351, 2.324, 20.037], [9.491, 5.909, 22.177], [4.088, 2.635, 20.077], [0.42, 2.406, 23.718], [8.612, 7.463, 18.58], [9.214, 1.388, 15.079], [8.746, 0.849, 17.802], [9.605, 10.083, 19.888], [6.232, 4.546, 15.026], [2.419, 4.045, 19.627], [6.876, 2.311, 19.273], [1.711, 8.898, 16.732], [5.354, 7.655, 21.883], [4.235, 5.905, 22.188], [2.83, 7.645, 21.702], [8.111, 2.413, 23.646], [10.182, 6.228, 18.232], [4.46, 1.167, 18.072], [5.399, 7.463, 18.757], [1.572, 7.654, 23.288], [1.571, 4.154, 23.294], [8.08, 4.159, 21.689], [5.79, 5.824, 16.433], [5.542, 7.702, 16.58], [8.08, 0.663, 21.689], [6.821, 0.66, 23.272], [3.564, 5.774, 20.005], [3.169, 0.74, 19.492], [8.111, 9.41, 23.639], [5.33, 3.296, 18.411], [9.043, 4.327, 17.766], [8.293, 10.518, 16.08], [2.828, 4.147, 21.71], [0.421, 9.407, 23.715], [4.237, 9.405, 22.18], [1.295, 7.564, 18.403], [1.573, 0.655, 23.29], [3.058, 2.345, 15.294], [0.108, 7.66, 21.894], [8.183, 4.028, 19.54], [5.672, 9.409, 23.702], [8.112, 5.913, 23.641], [1.849, 8.273, 14.87], [8.082, 7.657, 21.686], [3.525, 7.995, 17.285], [9.459, 5.593, 20.087], [5.35, 0.659, 21.887], [7.817, 0.564, 19.659], [4.631, 1.174, 16.059], [7.096, 7.638, 19.72], [3.505, 9.26, 14.214], [0.523, 2.284, 17.192], [6.353, 0.17, 16.137], [4.956, 8.131, 14.801], [4.579, 0.61, 13.995], [9.95, 9.157, 16.155], [8.667, 7.929, 14.135], [2.023, 3.714, 16.34], [0.355, 2.315, 13.362], [6.426, 4.834, 19.146], [7.951, 3.76, 15.114], [9.453, 3.123, 16.14], [7.549, 8.346, 16.357], [3.601, 2.112, 13.104], [4.722, 3.929, 13.723], [0.726, 6.28, 14.253], [0.112, 1.12, 18.825], [3.39, 3.77, 17.865], [9.816, 6.578, 16.231], [3.334, 9.129, 12.279]]}, "run_times": ["melt and quench of 2 cells with the learned potential PET-MAD, 64 runs (165 atoms): 2,116 to 9,102 s each on 4 vCPUs (AMD EPYC, Intel Xeon).", "r²SCAN relaxation, 128 runs (165 atoms): 138 to 1,027 s each on 16 vCPUs (AMD EPYC, Intel Xeon).", "HSE06 single point, 4 runs (165 atoms): 750 to 912 s each on 16 vCPUs (Intel Xeon)."]}